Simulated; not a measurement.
{"series": "dissociative adsorption, as the face changes (reaction: NH₂N(CH₃)₂(g) → NH₂* + N(CH₃)₂*; crystal: GaAs; cover of the other sites: none)", "what_changes": "the face", "about": "These values are gathered from the members' own records, and the series may have further members that aren't given here. A pair of members is compared in the methods that have both. The methods disagree on it if two put it in opposite orders, each by more than any stated margin, and it's otherwise too close to tell if one is within that margin. Signs are counted likewise. A percentage is null where the mean size is within the margin. Agreement between methods doesn't show that they're right.", "quantities": [{"quantity": "the adsorption energy, in eV", "methods_and_checks": ["Plane-wave PAW DFT on slabs in the DFT code, with no zero-point terms. A learned potential proposed the structures, r²SCAN+rVV10 converged them, and any other method is a single point on those. This sort of step missed our check against measurements. Against 3 measured activation energies of hydrides' and HCl's sticking on Si(001) and Ge(001), with zero-point terms added and the lowest of our mechanisms for each, r²SCAN+rVV10 was off by 0.33 eV on average (98% of their mean size), and too low in each. On the same structures the error was 0.26 eV (77%) in HSE06-D3(BJ), 0.21 eV (62%) in rev-vdW-DF2, 0.19 eV (57%) in RPBE. An apparent activation energy of sticking is only a rough measure of the saddle's energy from the gas. RPBE has no dispersion term, so can put a state that dispersion binds, as it does a large adsorbed molecule, far too high. The methods' agreement is therefore also counted without it."], "members": [{"member": "(001)-c(4×4)β, at the two atoms of one dimer (bare As and bare As)", "note": "Its own record lists a doubt.", "r²SCAN+rVV10": -0.52, "HSE06-D3(BJ)": -0.6, "rev-vdW-DF2": -0.45, "RPBE": 0.23}, {"member": "(110), at two bonded surface atoms (bare Ga and bare As)", "note": "Its own record lists a doubt. Its reaction energy is for the product in which NH₂ goes to the Ga atom and N(CH₃)₂ to the As atom, and its other values are for a path on which NH₂ goes to the As atom and N(CH₃)₂ to the Ga atom.", "r²SCAN+rVV10": -1.47, "HSE06-D3(BJ)": -1.51, "rev-vdW-DF2": -1.24, "RPBE": -0.52}], "agreement": {"margin": 0.03, "all methods but RPBE": {"on_each_member's_sign": {"agree": 2, "disagree": 0}, "on_each_pair's_order": {"agree": 1, "disagree": 0}}, "all methods": {"on_each_member's_sign": {"agree": 1, "disagree": 1}, "on_each_pair's_order": {"agree": 1, "disagree": 0}}, "HSE06-D3(BJ) against r²SCAN+rVV10": {"on_each_member's_sign": {"agree": 2, "disagree": 0}, "on_each_pair's_order": {"agree": 1, "disagree": 0}, "mean_difference": -0.06, "mean_absolute_difference_as_percent_of_the_mean_size": 6.0, "mean_absolute_difference_in_changes_between_members_as_percent_of_their_mean_size": 4.2}, "rev-vdW-DF2 against r²SCAN+rVV10": {"on_each_member's_sign": {"agree": 2, "disagree": 0}, "on_each_pair's_order": {"agree": 1, "disagree": 0}, "mean_difference": 0.15, "mean_absolute_difference_as_percent_of_the_mean_size": 15.1, "mean_absolute_difference_in_changes_between_members_as_percent_of_their_mean_size": 16.8}, "RPBE against r²SCAN+rVV10": {"on_each_member's_sign": {"agree": 1, "disagree": 1}, "on_each_pair's_order": {"agree": 1, "disagree": 0}, "mean_difference": 0.85, "mean_absolute_difference_as_percent_of_the_mean_size": 85.4, "mean_absolute_difference_in_changes_between_members_as_percent_of_their_mean_size": 21.1}}}, {"quantity": "the reaction energy, in eV", "methods_and_checks": ["Plane-wave PAW DFT on slabs in the DFT code, with no zero-point terms. A learned potential proposed the structures, r²SCAN+rVV10 converged them, and any other method is a single point on those. This sort of step missed our check against measurements. Against 3 measured activation energies of hydrides' and HCl's sticking on Si(001) and Ge(001), with zero-point terms added and the lowest of our mechanisms for each, r²SCAN+rVV10 was off by 0.33 eV on average (98% of their mean size), and too low in each. On the same structures the error was 0.26 eV (77%) in HSE06-D3(BJ), 0.21 eV (62%) in rev-vdW-DF2, 0.19 eV (57%) in RPBE. An apparent activation energy of sticking is only a rough measure of the saddle's energy from the gas. RPBE has no dispersion term, so can put a state that dispersion binds, as it does a large adsorbed molecule, far too high. The methods' agreement is therefore also counted without it."], "members": [{"member": "(001)-c(4×4)β, at the two atoms of one dimer (bare As and bare As)", "note": "Its own record lists a doubt.", "r²SCAN+rVV10": -0.85, "HSE06-D3(BJ)": -0.87, "rev-vdW-DF2": -0.64, "RPBE": 0.23}, {"member": "(110), at two bonded surface atoms (bare Ga and bare As)", "note": "Its own record lists a doubt. Its reaction energy is for the product in which NH₂ goes to the Ga atom and N(CH₃)₂ to the As atom, and its other values are for a path on which NH₂ goes to the As atom and N(CH₃)₂ to the Ga atom.", "r²SCAN+rVV10": -1.51, "HSE06-D3(BJ)": -1.53, "rev-vdW-DF2": -1.26, "RPBE": -0.47}], "agreement": {"margin": 0.03, "all methods but RPBE": {"on_each_member's_sign": {"agree": 2, "disagree": 0}, "on_each_pair's_order": {"agree": 1, "disagree": 0}}, "all methods": {"on_each_member's_sign": {"agree": 1, "disagree": 1}, "on_each_pair's_order": {"agree": 1, "disagree": 0}}, "HSE06-D3(BJ) against r²SCAN+rVV10": {"on_each_member's_sign": {"agree": 2, "disagree": 0}, "on_each_pair's_order": {"agree": 1, "disagree": 0}, "mean_difference": -0.02, "mean_absolute_difference_as_percent_of_the_mean_size": 1.7, "mean_absolute_difference_in_changes_between_members_as_percent_of_their_mean_size": 0.0}, "rev-vdW-DF2 against r²SCAN+rVV10": {"on_each_member's_sign": {"agree": 2, "disagree": 0}, "on_each_pair's_order": {"agree": 1, "disagree": 0}, "mean_difference": 0.23, "mean_absolute_difference_as_percent_of_the_mean_size": 19.5, "mean_absolute_difference_in_changes_between_members_as_percent_of_their_mean_size": 6.1}, "RPBE against r²SCAN+rVV10": {"on_each_member's_sign": {"agree": 1, "disagree": 1}, "on_each_pair's_order": {"agree": 1, "disagree": 0}, "mean_difference": 1.06, "mean_absolute_difference_as_percent_of_the_mean_size": 89.8, "mean_absolute_difference_in_changes_between_members_as_percent_of_their_mean_size": 6.1}}}]}